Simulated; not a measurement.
{"formula": "Ti2NiIr", "space_group": "Fmmm", "property": "optical response and colour of a metal", "method": {"name": "r²SCAN", "program": "dft", "known_error": "In our tests on 21 metals, its reflectance near 633 nm missed the measured one by 4 percentage points in the median, but by 19 to 28 in copper, TiN and AuAl₂, and in an earlier test by 38 in VN."}, "notes": ["The spectrum is that of independent particles, without local fields or spin–orbit coupling. The free electrons' damping isn't calculated, but taken as 0.1 eV. The transitions between bands are smeared by 0.1 eV, and their lifetimes, which would smooth peaks and dips, are left out.", "A reflectance is a flat surface's at normal incidence, and the colour is that of its mirror reflection in daylight. They and ε are means over polarisations. The film is free-standing and has that mean ε, and the sunlight is AM1.5G. The sphere is far smaller than the wavelength, and a value for a range is a mean over photon energy. The dip is the lowest clear local minimum from 390 to 750 nm, and its place is only rough.", "The lowest plasmon is taken as the first energy at which ε₁ rises through zero with an ε₂ under 2, or under 5 if that zero is sharp. The strongest peak of energy loss can lie far higher. Over 8 eV ε₁ often grazes zero, so the plasmon can be many eV wide, and another zero could have counted. Its energy hasn't been tested against measurement."], "caution": "The crystal's structure or ground state is in some doubt; see the notes after the results.", "values": {"unscreened_plasma_energy_of_free_electrons_eV": 3.69, "least_unscreened_plasma_energy_over_polarisations_eV": 3.6, "polarisation_of_plasmon_and_onset": "none, as they are those of the mean ε", "lowest_plasmon_eV": 14.46, "interband_onset_eV": null, "reflectance_percent": {"450 nm": 52, "550 nm": 46, "633 nm": 46, "650 nm": 47}, "permittivity_at_633_nm": {"ε1": 6.7, "ε2": 16}, "dip_in_reflectance": {"wavelength_nm": 590, "reflectance_percent": 45}, "interband_ε2": {"0.5 eV": 52, "0.75 eV": 33, "1 eV": 33, "1.25 eV": 28, "1.5 eV": 23, "2 eV": 16, "3 eV": 25, "5 eV": 13}, "colour_CIELAB": {"L*": 74, "a*": 2, "b*": -6, "C*": 6}, "sunlight_absorbed_by_an_opaque_piece_percent": 45, "daylight_through_a_10_nm_film_percent": 25, "width_of_hyperbolic_range_eV": 0.0, "absorption_of_a_small_sphere_in_water_um2_per_um3": {"400 to 700 nm": 9.5, "700 to 1350 nm": 5.3}, "mean_interband_ε2_from_800_to_2500_nm": 32}, "structure": {"cell": {"a": 5.924, "b": 8.74, "c": 8.842}, "sites": [["Ti", "8f", 0.25, 0.25, 0.25], ["Ti", "8g", 0.2368, 0, 0], ["Ni", "8i", 0, 0, 0.2842], ["Ir", "8h", 0, 0.253, 0]], "relaxed_in": "r²SCAN", "starting_structure": "a calculated one from the Alexandria database"}, "ground_state": {"method": "r²SCAN", "program": "dft", "energy_above_hull_meV_per_atom": 48, "magnetic_order": "none"}, "notes_on_the_results": {"notes": ["The free electrons' plasma energy is 3.69 eV (3.7 along a, 3.6 along b and 3.7 along c). The mean ε₁ first rises through zero at 0.89 eV, but with an ε₂ of 34 that is too damped to count as a plasmon. The lowest zero that is sharp, or has little loss, is the plasmon at 14.46 eV.", "Up to 8 eV, the mean ε₂ of the transitions between bands has a local peak of 25 at 3.0 eV. It is already over 1 at 0.3 eV, the lowest energy that is looked at, so no onset is given. A clear window, in which it stays under 1 just above the plasmon, is looked for only where the plasmon lies under 5 eV.", "At 633 nm, depending on the polarisation, it reflects 49% along a, 44% along b and 45% along c, a contrast of 6 points by the unrounded values.", "Between 0.5 and 5 eV, a small sphere of it in water absorbs with its most prominent peak at 1.95 eV, where its cross-section for each volume is 10 μm² per μm³ and ε is 1.9 + 14i for the polarisation that absorbs most. By 5 eV that cross-section has risen further, to 39. The sphere's plasmon needs ε₁ near −3.5 and a small ε₂.", "From 1.05 eV to 1.86 eV, ε₁ is negative for one polarisation and positive for another, and that is the widest of several such stretches. But to count as hyperbolic it has to be larger in size than ε₂ in both, and no such range is 0.05 eV wide. Within that stretch it comes nearest at 1.25 eV, where ε is 5.6 + 22i along a, −7.7 + 32i along b and −0.30 + 32i along c.", "The remaining notes are on the crystal's structure and ground state.", "Another structure of this formula, one from the Materials Project in space group Fm-3m, lies 10 meV per atom below the crystal."]}, "run_times": {"this_property": ["r²SCAN single point with independent-particle optics (8 atoms, 8×8×8 k-mesh, 138 bands, k·p interpolation between the k-points): 82 s on 4 vCPUs (AMD EPYC)."]}}